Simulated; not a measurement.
{"formula": "Sc8Ge3Te4Se", "space_group": "R-3m", "property": "relaxed structure and formation energy", "method": {"name": "r²SCAN", "program": "dft", "known_error": "On compounds other than oxides and halides in our tests, it missed measured formation enthalpies by 0.06 eV per atom and volumes by 1.6% on average. Its competing phases and elements may have used any of our builds. Put on one zero, their energies agreed within 0.13 meV per atom in nine of ten, but about one magnetic run in fifty ended in another state."}, "notes": ["A learned potential took the relaxation's first steps, and DFT finished it. No distortion of lower symmetry was looked for, except any that an order of spins or orbitals brings, so the crystal may be unstable against one.", "The values with spin–orbit coupling rest on a further run, with no atom moved. All the others leave it out.", "The hull is built from a list of measured and predicted phases of these elements, in the same method. Most of those were relaxed by a learned potential and then loosely by DFT, which in a few left the potential's cell as it was.", "In our tests the cohesive energies of 22 transition metals missed by 0.4 eV per atom on average, and a compound carries its elements' errors in proportion.", "The states at the Fermi level are averaged over about 0.1 eV.", "A label such as Sc1 counts that element's sites, in the structure's order.", "Our list of phases has no other structure of this formula, so none was compared."], "values": {"formation_energy_eV_per_atom": -1.311, "energy_above_hull_meV_per_atom": 0, "cohesive_energy_eV_per_atom": 4.78, "band_gap_eV": 0.0, "states_at_fermi_level_per_eV_per_atom": 0.32, "unenhanced_sommerfeld_coefficient_mJ_per_K2_per_mol_of_atoms": 0.76, "density_g_per_cm3": 5.21, "volume_Å3_per_atom": 23.23, "magnetic_order": "none", "formation_energy_with_spin_orbit_eV_per_atom": -1.307, "band_gap_with_spin_orbit_eV": 0.0, "states_at_fermi_level_with_spin_orbit_per_eV_per_atom": 0.32, "dimensions_of_bonding": 3, "is_polar": false, "nearest_neighbours_Å": {"Sc–Ge": 2.7, "Sc–Se": 2.78, "Sc–Te": 2.94}, "neighbours": {"Sc1": "3 Ge at 2.73 Å, 3 Te at 2.98 Å and 3 Sc at 3.68 Å", "Sc2": "2 Ge at 2.70 Å, 1 Se at 2.78 Å, 3 Te (1 at 2.94 and 2 at 3.01 Å) and 3 Sc (1 at 3.68 and 2 at 3.75 Å)", "Ge": "6 Sc (4 at 2.70 and 2 at 2.73 Å) [octahedron, angles 85 to 95°]", "Te1": "6 Sc at 2.94 Å [TeSc₆ octahedron, angles 83 to 97°]", "Te2": "6 Sc (2 at 2.98 and 4 at 3.01 Å) [TeSc₆ octahedron, angles 84 to 96°]", "Se": "6 Sc at 2.78 Å [SeSc₆ octahedron, angles 85 to 95°]"}, "lowest_mixture_of_other_formulas": [{"formula": "Sc3GeTe2", "space_group": "Fddd", "share_of_atoms": 0.562, "formation_energy_eV_per_atom": -1.263, "structure_is_from": "Alexandria"}, {"formula": "Sc2GeTe", "space_group": "P6_3/mmc", "share_of_atoms": 0.25, "formation_energy_eV_per_atom": -1.204, "structure_is_by_analogy": true}, {"formula": "Sc3GeSe2", "space_group": "Immm", "share_of_atoms": 0.188, "formation_energy_eV_per_atom": -1.603, "structure_is_from": "OQMD"}], "energy_above_that_mixture_meV_per_atom": 0}, "structure": {"cell": {"a": 8.017, "c": 20.031}, "sites": [["Sc", "6c", 0, 0, 0.2393], ["Sc", "18h", 0.1622, 0.8378, 0.0943], ["Ge", "9d", 0.5, 0, 0.5], ["Te", "3a", 0, 0, 0], ["Te", "9e", 0.5, 0, 0], ["Se", "3b", 0, 0, 0.5]], "relaxed_in": "r²SCAN", "before_relaxation": {"source": "a calculated one from the Alexandria database", "space_group": "R-3m", "cell": {"a": 8.021, "c": 20.066}, "sites": [["Sc", "6c", 0, 0, 0.2397], ["Sc", "18h", 0.1627, 0.8373, 0.094], ["Ge", "9d", 0.5, 0, 0.5], ["Te", "3a", 0, 0, 0], ["Te", "9e", 0.5, 0, 0], ["Se", "3b", 0, 0, 0.5]]}}, "notes_on_the_results": {"notes": ["Through its 3 Te, Sc1 shares edges with 3 Sc, and corners with 9 Sc (Sc–Te–Sc 84 to 180°). Through its 3 Te and 1 Se, Sc2 shares edges with 5 Sc, and corners with 10 Sc (Sc–Se/Te–Sc 83 to 180°). That count leaves out Ge.", "The formation energy is relative to hcp Sc (ferromagnetic in r²SCAN, unlike the real metal; the moments lower that metal by about 40 meV per Sc atom), diamond Ge, trigonal Te and trigonal Se.", "The relaxed crystal is itself among the listed phases, one from Alexandria.", "No lower state came from starting with parallel spins."]}, "run_times": {"relaxation_and_ground_state": ["The learned potential PET-MAD, first guess at the structure, which DFT may not use (16 atoms): 9 s on 4 vCPUs (AMD EPYC).", "r²SCAN single point, 2 runs (16 atoms): 28 s (108 k-points, light settings) and 30 s (3×3×3 k-mesh, spin-polarised) on 4 vCPUs (Intel Xeon).", "r²SCAN single point, 3 runs (16 atoms): from 7 s (108 k-points, spin-polarised, light settings) to 18 s (700 k-points) on 16 vCPUs (AMD EPYC), summing to 34 s.", "r²SCAN relaxation (16 atoms, 5×5×5 k-mesh, 4 steps): 10 s on 16 vCPUs (AMD EPYC).", "r²SCAN single point with band energies (16 atoms, 5×5×5 k-mesh, bands at 65 k-points): 13 s on 16 vCPUs (AMD EPYC).", "r²SCAN single point with density of states (16 atoms, 4×4×4 k-mesh, 8×8×8 k-mesh for the density of states): 10 s on 16 vCPUs (AMD EPYC).", "r²SCAN+SOC single point with density of states (16 atoms, 4×4×4 k-mesh, 8×8×8 k-mesh for the density of states): 32 s on 16 vCPUs (AMD EPYC).", "Together these used 31 vCPU-minutes."]}}